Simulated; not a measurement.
{"formula": "FeGeSbO6", "space_group": "P-31c", "property": "band gap", "method": {"name": "HSE06, without phonons or spin–orbit coupling, but for the values that name the coupling", "program": "dft", "known_error": "In our tests on 44 magnetic insulators of 3d metals, HSE06 missed the measured gap, mostly an edge of absorption, by 0.7 eV on average, and was usually too wide."}, "notes": ["Excitations within a partly filled d shell can absorb light far below this gap.", "That is with the moments along c, and is only an estimate, since a magnet's band edges may be other states in the two methods.", "The remaining notes are on the crystal's structure and ground state.", "r²SCAN+U can choose the wrong magnetic order, or give one to a crystal that really has none."], "caution": "The crystal's structure or ground state is in some doubt; see the notes after the results.", "values": {"band_gap_eV": 3.52, "gap_type": "direct", "valence_top_at": "L", "conduction_bottom_at": "L", "least_direct_gap_eV": 3.52, "band_gap_with_spin_orbit_eV": 3.51, "sizes_of_the_largest_moments_within_atomic_spheres_μB": {"Fe": 4.15}}, "structure": {"cell": {"a": 4.989, "c": 8.764}, "sites": [["Fe", "2b", 0, 0, 0], ["Ge", "2c", "1/3", "2/3", 0.25], ["Sb", "2d", "2/3", "1/3", 0.25], ["O", "12i", 0.013, 0.3519, 0.1309]], "relaxed_in": "r²SCAN+U (U = 2.5 eV on Fe)", "starting_structure": "a calculated one from the Alexandria database"}, "ground_state": {"method": "r²SCAN+U", "program": "dft", "energy_above_hull_meV_per_atom": 72, "band_gap_eV": 2.43, "band_gap_with_spin_orbit_eV": 2.42, "magnetic_order": "antiferromagnetic"}, "notes_on_the_results": {"notes": ["The gap with spin–orbit coupling is HSE06's, less the 0.01 eV that the coupling takes from the gap in r²SCAN+U on this structure.", "The remaining notes are on the crystal's structure and ground state.", "Another structure of this formula, one built by analogy with a form of CrGeSbO₆, in space group P4_2nm, lies 63 meV per atom below the crystal."]}, "run_times": {"this_property": ["HSE06 single point with band energies (18 atoms, 48 k-points, bands at 4 k-points, spin-polarised): 55 s on 16 vCPUs (Intel Xeon)."]}}